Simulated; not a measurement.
{"formula": "Ba3GaSb3", "space_group": "Pnma", "property": "surface energy and band edges", "of": {"face": "(1 1 0)", "termination": "Ba, with Sb at 0.40 Å, Ba (out of BaSb) at 2.00 Å, Sb (out of BaSb) at 2.39 Å, Ga at 2.62 Å, Ba at 2.97 Å, Sb at 3.09 Å, Ba at 3.20 Å, Sb at 3.38 Å, Ba at 4.07 Å, Sb at 4.17 Å and Ga at 4.65 Å beneath it as cut"}, "method": {"name": "r²SCAN+rVV10 on a slab, with HSE06 for the band edges that are marked so", "program": "dft", "known_error": "In our tests on ten faces, ionisation energies were on average 0.4 eV off in HSE06 and 0.8 in r²SCAN, and up to 1.1 and 1.7 too low (MgO), and seven faces' affinities 0.3 and 0.4 eV off on average, and up to 0.9 and 1.2; the surface energy is untested."}, "notes": ["The cut isn't flat, but goes round some atoms.", "The cut breaks 11.0 Ba–Sb (3.53 to 3.59 Å) bonds per nm², for the two new faces together.", "The slab is bare and stoichiometric. A learned potential (PET-OMat) chose its cut and starting positions, from which r²SCAN+rVV10 relaxed it, with its middle held. A reconstruction may have been missed.", "The remaining notes are on the crystal's structure and ground state.", "Without spin–orbit coupling, a narrow gap in r²SCAN+rVV10 of a compound of Sb, Te, Hg or Tl can be too wide as well as too narrow.", "With spin–orbit coupling a gap in r²SCAN+rVV10 is usually too narrow, so it needn't be nearer the real one than the gap without."], "caution": "The crystal's structure or ground state is in some doubt; see the notes after the results.", "values": {"surface_energy_J_per_m2": 0.58, "ionisation_energy_eV": 3.22, "electron_affinity_eV": 2.65, "ionisation_energy_hse06_eV": 3.34, "electron_affinity_hse06_eV": 2.51, "gap_at_face_eV": 0.57, "tensile_surface_stress_averaged_over_directions_N_per_m": 0.4, "outer_atoms_move_out_from_slab_middle_A": {"Ba": -0.33}}, "structure": {"cell": {"a": 14.139, "b": 21.175, "c": 7.158}, "sites": [["Ba", "4c", 0.0165, 0.25, 0.176], ["Ba", "4c", 0.2346, 0.25, 0.6995], ["Ba", "8d", 0.0094, 0.0768, 0.7708], ["Ba", "8d", 0.2378, 0.0768, 0.3048], ["Ga", "8d", 0.1264, 0.6634, 0.5153], ["Sb", "4c", 0.2681, 0.25, 0.209], ["Sb", "4c", 0.4809, 0.25, 0.8195], ["Sb", "8d", 0.0126, 0.5897, 0.7304], ["Sb", "8d", 0.241, 0.5898, 0.3014]], "relaxed_in": "r²SCAN+rVV10", "starting_structure": "a calculated one from the Materials Project", "slab": {"atoms": 112, "thickness_A": 23.5, "surface_cell": {"a": 7.16, "b": 25.46, "gamma": 90.0}}}, "ground_state": {"method": "r²SCAN+rVV10", "program": "dft", "energy_above_hull_meV_per_atom": 0, "magnetic_order": "none"}, "notes_on_the_results": {"notes": ["The values leave out spin–orbit coupling, which takes the crystal's gap from 0.57 to 0.38 eV, and can move both band edges.", "The remaining notes are on the crystal's structure and ground state.", "The ground state's band edges weren't searched for again with spin–orbit coupling, so its gap with that may be too wide."]}, "run_times": {"this_property": ["The learned potential PET-OMat, first guess at the structure, which DFT may not use (56 atoms): 8 s on 4 vCPUs (AMD EPYC).", "The learned potential PET-OMat, screening and relaxations of candidate slabs, 4 runs: from 1.9 min (at most 128 atoms, 1 face) to 5.7 min (at most 128 atoms, 12 faces) on 16 vCPUs, summing to 14 min.", "r²SCAN+rVV10 relaxation in a fixed cell, 6 runs (cell with vacuum): from 71 s (56 atoms, 8 k-points, 5 steps) to 4.6 min (112 atoms, 8 k-points, 5 steps) on 16 vCPUs (AMD EPYC), summing to 15 min.", "r²SCAN+rVV10 single point, 12 runs: from 18 s (56 atoms, 3 k-points, cell with vacuum) to 3.8 min (112 atoms, 8 k-points, cell with vacuum) on 16 vCPUs (AMD EPYC), summing to 14 min.", "r²SCAN+rVV10 single point with band energies, 5 runs: from 20 s (56 atoms, 6 k-points, bands at 1 k-point) to 6.9 min (112 atoms, 8 k-points, bands at 11 k-points, cell with vacuum) on 16 vCPUs (AMD EPYC), summing to 19 min.", "HSE06 single point (56 atoms, 4 k-points): 43 s on 32 vCPUs (AMD EPYC).", "HSE06 single point, 3 runs (56 atoms, cell with vacuum): from 2.5 min to 7.2 min (both of those: 3 k-points) on 16 vCPUs (AMD EPYC), summing to 15 min.", "Together these used 21 vCPU-hours.", "These runs were for 3 cuts of its faces together."]}}